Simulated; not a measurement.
{"formula": "La9Rh4Ir2", "space_group": "P-3c1", "property": "Mössbauer parameters", "of": {"nucleus": "193Ir"}, "method": {"name": "r²SCAN", "program": "dft", "known_error": "These runs use's own PAW data, which differ from the ground state's."}, "notes": ["Spin–orbit coupling is left out, which can move the gradients at and beside Ir. In our tests it moved some heavy elements' by next to nothing, and Bi's in Bi₂Se₃ by over half."], "values": {"sites": {"Ir": {"isomer_shift_mm_per_s": 3.42, "quadrupole_splitting_mm_per_s": -1.95, "Vzz_1e21_V_per_m2": -12.7, "asymmetry": 0, "Vzz_axis": "along c"}}}, "structure": {"cell": {"a": 7.198, "c": 19.83}, "sites": [["La", "6f", 0.332, 0, 0.25], ["La", "12g", 0.0002, 0.3318, 0.5834], ["Rh", "4d", "1/3", "2/3", 0.3367], ["Rh", "4d", "1/3", "2/3", 0.4971], ["Ir", "4c", 0, 0, 0.1671]], "relaxed_in": "r²SCAN", "starting_structure": "a calculated one from the Alexandria database"}, "ground_state": {"method": "r²SCAN", "program": "dft", "energy_above_hull_meV_per_atom": 27, "magnetic_order": "none"}, "notes_on_the_results": {"notes": ["The parameters are for atoms at rest. Velocities are for the γ ray of 73 keV. The splitting has the sign of eQVzz, for the ground level's tabulated quadrupole moment Q of +751 mb (Stone, IAEA, INDC(NDS)-0833, 2021).", "By Löwdin's projections in the DFT code, Ir's d orbitals hold 8.12 electrons, and dxy + dx²−y² − (dxz + dyz)/2 − dz² is +0.03, with z along the axis of Vzz. These counts move charge from anions to cations, so they compare only between sites with like neighbours, and to about 0.03 electron. A positive imbalance makes Vzz more positive, but uneven p orbitals, which aren't counted, often outweigh it.", "The isomer shift is against Ir metal, from the density at the nucleus by a straight line that is fitted to the measured shifts of 7 sites. So few sites make the known error itself unsure, and five of them are complex ions, which we calculated in salts of our own choice."]}, "run_times": {"this_property": ["r²SCAN single point with electric field gradients (30 atoms, 144 k-points): 2.5 min on 4 vCPUs (Intel Xeon).", "r²SCAN single point with electric field gradients on a coarser k-mesh as a check (30 atoms, 72 k-points): 3.5 min on 4 vCPUs (Intel Xeon).", "r²SCAN single point (30 atoms, 144 k-points): 74 s on 16 vCPUs (Intel Xeon).", "Together these used 44 vCPU-minutes."]}}